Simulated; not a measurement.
{"formula": "SnSi2As4", "space_group": "P-42m", "property": "electronic permittivity and Born charges", "method": {"name": "HSE06 perturbation theory, with the ions held, on the structure from r²SCAN", "program": "dft", "known_error": "In our tests of HSE06 on 19 crystals without moments, the electronic permittivity was typically 2% from the measured one, and at worst 35% too low."}, "notes": ["The indices and the reflectance, at normal incidence, hold well below the gap and above the vibrations, and the polarisability is by Clausius and Mossotti's relation. A single permittivity is a mean over directions, and the single index and the reflectance follow from the mean electronic permittivity. The principal indices are listed lowest first, and the birefringence is their spread.", "Tensors have x along a and y in the plane of a and b, and a Born tensor is that of the atom at its site's listed position, with a row for each direction of the field.", "The structure's stability wasn't tested in HSE06.", "The values leave out spin–orbit coupling."], "caution": "Some of these results are doubtful; see the notes after them.", "structure": {"cell": {"a": 5.406, "c": 5.717}, "sites": [["Sn", "1a", 0, 0, 0], ["Si", "2f", 0.5, 0, 0.5], ["As", "4n", 0.2889, 0.2889, 0.2479]], "relaxed_in": "r²SCAN", "starting_structure": "a calculated one from the Alexandria database"}, "values": {"electronic_permittivity": 13.9, "refractive_index": 3.73, "principal_refractive_indices": [3.57, 3.808, 3.808], "birefringence": 0.238, "reflectance_below_the_gap": 0.333, "electronic_polarisability_Å3_per_formula_unit": 32.4, "electronic_permittivity_tensor": [[14.5, 0, 0], [0, 14.5, 0], [0, 0, 12.7]], "born_charges_e": [{"site": "Sn", "mean": 2.07, "tensor": [[1.8, 0, 0], [0, 1.8, 0], [0, 0, 2.61]]}, {"site": "Si", "mean": 1.73, "tensor": [[2.22, 0, 0], [0, 1.61, 0], [0, 0, 1.35]]}, {"site": "As", "mean": -1.38, "tensor": [[-1.41, 0.38, -0.59], [0.38, -1.41, -0.59], [0.01, 0.01, -1.33]]}]}, "ground_state": {"method": "r²SCAN", "program": "dft", "energy_above_hull_meV_per_atom": 69, "magnetic_order": "none"}, "notes_on_the_results": {"notes": ["Those differ slightly, which adds to the error of any difference between the runs, and can by itself fail a check.", "The field's first k-mesh was too coarse, so HSE06's response is from a finer one.", "Where the gap without exact exchange is narrow or closed, as it is here, HSE06's electronic permittivity can be far off.", "The remaining notes are on the crystal's structure and ground state.", "In r²SCAN, a gap as narrow as this crystal's is often half the real one, or less."]}, "run_times": {"this_property": ["HSE06 single point (7 atoms, 48 k-points): 14 s on 16 vCPUs (Intel Xeon).", "HSE06 DFPT permittivity and Born charges with their ground state (7 atoms, 48 k-points): 8.1 min on 16 vCPUs (Intel Xeon).", "HSE06 DFPT permittivity and Born charges with their ground state (7 atoms, 216 k-points, further k-points of its own for the field's response): 5.8 min on 32 vCPUs (Intel Xeon).", "Together these used 5.3 vCPU-hours."]}}